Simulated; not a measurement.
{"formula": "Sr2Mg2P3", "space_group": "C2/m", "property": "electric field gradients and quadrupole couplings", "method": {"name": "r²SCAN", "program": "dft", "known_error": "In our tests on 74 crystals, 83 quadrupole couplings of various elements lay typically 10% from the measured ones, and within 25% four times in five, though small ones can be far off."}, "notes": ["The gradients are for atoms at rest. Vzz is the tensor's principal value of largest size. A coupling is the size of eQVzz/h, for the isotope's tabulated quadrupole moment Q (Stone, IAEA, INDC(NDS)-0833, 2021). A site's number counts its element's sites in the structure's order."], "caution": "Some of these results are doubtful; see the notes after them.", "structure": {"cell": {"a": 16.12, "b": 4.31, "c": 12.034, "beta": 126.3}, "sites": [["Sr", "4i", 0.1151, 0, 0.4643], ["Sr", "4i", 0.2285, 0, 0.8295], ["Mg", "4i", 0.0883, 0, 0.1552], ["Mg", "4i", 0.4604, 0, 0.1834], ["P", "4i", 0.1152, 0, 0.9633], ["P", "4i", 0.3481, 0, 0.6992], ["P", "4i", 0.4326, 0, 0.3856]], "relaxed_in": "r²SCAN", "starting_structure": "a calculated one from the Alexandria database"}, "values": {"sites": {"Sr1": {"Vzz_1e21_V_per_m2": 1.93, "asymmetry": 0.56, "isotope": "87Sr", "quadrupole_coupling_size_MHz": 14.2, "highest_NQR_line_MHz": 2.31}, "Sr2": {"Vzz_1e21_V_per_m2": 2.81, "asymmetry": 0.94, "isotope": "87Sr", "quadrupole_coupling_size_MHz": 20.7, "highest_NQR_line_MHz": 3.2}, "Mg1": {"Vzz_1e21_V_per_m2": 1.01, "asymmetry": 0.48, "Vzz_axis": "towards a neighbouring P", "isotope": "25Mg", "quadrupole_coupling_size_MHz": 4.85, "highest_NQR_line_MHz": 1.4}, "Mg2": {"Vzz_1e21_V_per_m2": 0.85, "asymmetry": 0.45, "Vzz_axis": "towards a neighbouring P", "isotope": "25Mg", "quadrupole_coupling_size_MHz": 4.08, "highest_NQR_line_MHz": 1.18}, "P1": {"Vzz_1e21_V_per_m2": 0.86, "asymmetry": 0.17}, "P2": {"Vzz_1e21_V_per_m2": 1.02, "asymmetry": 0.79}, "P3": {"Vzz_1e21_V_per_m2": 11.8, "asymmetry": 0.25}}}, "ground_state": {"method": "r²SCAN", "program": "dft", "energy_above_hull_meV_per_atom": 32, "magnetic_order": "none"}, "notes_on_the_results": {"notes": ["Where the asymmetry is near 1, Vzz's sign and axis say little.", "The remaining notes are on the crystal's structure and ground state.", "At its size, the gap in r²SCAN is typically 20 to 40% too narrow, by our tests, and can be under half the real one."]}, "run_times": {"this_property": ["r²SCAN single point with electric field gradients (14 atoms, 120 k-points): 18 s on 4 vCPUs (AMD EPYC)."]}}